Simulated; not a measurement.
{"formula": "WSi2", "space_group": "P6_222", "property": "effective masses", "method": {"name": "r²SCAN without spin–orbit coupling or phonons, as the bare bands' conductivity masses, averaged over each edge's carriers at 300 K", "program": "The DFT code and BoltzTraP2 26.3.1"}, "notes": ["A carrier's mass is the harmonic mean over directions.", "The distance to the next band is the least at one k-point, among the states within 0.1 eV of the edge.", "Spin–orbit coupling on its heavy atoms can change the masses markedly.", "The remaining notes are on the crystal's structure and ground state.", "A real form can lie above another if it is made at high pressure or temperature. DFT can also misrank two forms, as r²SCAN puts rutile above anatase, and hcp Co above bcc.", "In an intermetallic compound, boride, carbide or silicide of a transition metal, the gap in r²SCAN can be too wide as well as too narrow."], "caution": "Some of these results are doubtful; see the notes after them.", "values": {"electron_mass_mₑ": 0.4, "electron_masses_by_direction_mₑ": {"in the ab plane": 0.41, "along c": 0.37}, "electron_density_of_states_mass_mₑ": 0.79, "effective_density_of_conduction_states_at_300_K_per_cm3": 1.8e+19, "conduction_bottom_at": "M", "distance_to_the_next_conduction_band_eV": 0.73, "hole_mass_mₑ": 0.48, "hole_masses_by_direction_mₑ": {"in the ab plane": 0.54, "along c": 0.4}, "hole_density_of_states_mass_mₑ": 0.99, "effective_density_of_valence_states_at_300_K_per_cm3": 2.5e+19, "valence_top_at": "L", "distance_to_the_next_valence_band_eV": 1.2}, "structure": {"cell": {"a": 4.579, "c": 6.609}, "sites": [["W", "3c", 0.5, 0, 0], ["Si", "6i", 0.1636, 0.3272, 0]], "relaxed_in": "r²SCAN", "starting_structure": "a calculated one from the Materials Project"}, "ground_state": {"method": "r²SCAN", "program": "dft", "energy_above_hull_meV_per_atom": 72, "magnetic_order": "none"}, "notes_on_the_results": {"notes": ["The gap of these bands, 0.13 eV, is well under HSE06's with spin–orbit coupling, 0.40, so their edges may be other states than the real ones, or have other shapes.", "The remaining notes are on the crystal's structure and ground state.", "The crystal lies 72 meV per atom above another structure of this formula, a measured one (COD 1532195) in space group I4/mmm."], "on_the_method": {"known_error": "These bands' gap is far from HSE06's, which our tests don't cover, and a light band's mass can then be off by a factor of two or more."}}, "run_times": {"this_property": ["r²SCAN single point with band energies, 2 runs (9 atoms, 245 k-points): 6 s (bands at 48 k-points) and 29 s (bands at 194 k-points) on 4 vCPUs.", "r²SCAN single point with band energies, 3 runs (9 atoms, 245 k-points): from 8 s (bands at 233 k-points) to 14 s (bands at 320 k-points) on 16 vCPUs, summing to 32 s.", "BoltzTraP2, band interpolation and Boltzmann transport (9 atoms, 2 bands, 435 irreducible k-points): 7 s on 4 vCPUs (AMD EPYC).", "Together these used 11 vCPU-minutes."]}}